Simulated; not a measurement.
{"formula": "CaMo6S8", "space_group": "R-3", "property": "band gap", "method": {"name": "HSE06, without phonons or spin–orbit coupling", "program": "dft", "known_error": "In our tests HSE06 closed several narrow gaps, of up to 0.3 eV, and an optical one of 0.75 eV. A zero can also be false where the real crystal has a lower symmetry."}, "notes": ["The calculation keeps the crystal's symmetry, so it could miss a gap that needs orbitals or charges to order, or atoms to pair."], "values": {"band_gap_eV": 0.0}, "measured": ["Measured: band gap 0 eV (Chevrel phase, a metal, no gap)."], "structure": {"cell": {"a": 9.24, "c": 11.375}, "sites": [["Ca", "3a", 0, 0, 0], ["Mo", "18f", 0.0158, 0.1728, 0.4024], ["S", "6c", 0, 0, 0.2396], ["S", "18f", 0.0067, 0.3777, 0.251]], "relaxed_in": "r²SCAN", "starting_structure": "a calculated one from the Materials Project"}, "ground_state": {"method": "r²SCAN", "program": "dft", "energy_above_hull_meV_per_atom": 0, "band_gap_eV": 0.0, "magnetic_order": "none"}, "notes_on_the_results": {"notes": ["The remaining notes are on the crystal's structure and ground state.", "The ground state's Fermi level lies about 0.3 eV below a gap of about 1.3 eV, with 2 holes between them for every 15 atoms."]}, "run_times": {"this_property": ["HSE06 single point with band energies (15 atoms, 54 k-points, bands at 5 k-points): 1.9 min on 16 vCPUs (AMD EPYC).", "HSE06 single point (15 atoms, 54 k-points): 44 s on 16 vCPUs (AMD EPYC).", "Together these used 42 vCPU-minutes."]}}